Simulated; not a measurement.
{"formula": "SmVO4", "space_group": "I4_1/a", "property": "elastic stiffness", "method": {"name": "r²SCAN, from the stresses under strains of about 1% with the atoms relaxed, at 0 K", "program": "our DFT code", "known_error": "In our tests of r²SCAN on semiconductors and insulators without moments, the bulk modulus was typically 6% from the measured one (167 crystals), and the shear modulus 4%, mostly too high (57)."}, "notes": ["The constants are the independent ones, in Voigt's notation, with x along a and y in the plane of a and b.", "The first three moduli are a polycrystal's, as Hill's means of Reuss's and Voigt's bounds, and they give the sound speeds and the Debye temperature. The hydrostatic bulk modulus is a single crystal's, in the limit of zero pressure. The minimum conductivity is Cahill's estimate of what vibrations alone would carry in the same solid fully disordered, at high temperature, and isn't the crystal's.", "An elastically stable crystal can still have unstable vibrations.", "With 4f held in the core, any softening from those electrons' order or their response to a strain is left out. In our tests on 19 such crystals of trivalent lanthanides, eight of them elements, the bulk modulus was typically 4% from the measured one.", "The remaining notes are on the crystal's structure and ground state.", "A real form can lie above another if it is made at high pressure or temperature. DFT can also misrank two forms, as r²SCAN puts rutile above anatase, and hcp Co above bcc.", "Sm is calculated as trivalent, with its 4f electrons held in the core, so their moment and levels are left out. Its PAW file is pslibrary's, regenerated with an added f projector that was set by agreement with VASP.", "Sm's empty 4f level may really lie below the conduction band, and narrow the gap.", "The gap in r²SCAN is usually too narrow, unless a real 4f level lies inside it."], "values": {"bulk_modulus_GPa": 152, "shear_modulus_GPa": 61.3, "young_modulus_GPa": 162, "poisson_ratio": 0.32, "elastically_stable": true, "elastic_constants_GPa": {"C11": 240, "C12": 126, "C13": 106, "C33": 216, "C44": 61.0, "C66": 77.5, "C16": 26.8}, "density_g_per_cm3": 5.91, "hydrostatic_bulk_modulus_GPa": 151, "bulk_modulus_bounds_GPa": [151, 152], "shear_modulus_bounds_GPa": [58.7, 63.8], "universal_anisotropy_index": 0.45, "bulk_over_shear_modulus": 2.48, "young_moduli_along_x_y_z_GPa": [140, 140, 155], "linear_compressibilities_along_x_y_z_per_TPa": [1.94, 1.94, 2.72], "longitudinal_sound_speed_km_per_s": 6.29, "transverse_sound_speed_km_per_s": 3.22, "mean_sound_speed_km_per_s": 3.61, "debye_temperature_K": 464, "minimum_lattice_thermal_conductivity_W_per_m_K": 1.3}, "measured": ["The measured bulk modulus is 133 GPa, at room temperature, by x-ray diffraction under pressure (quoted by Errandonea and Garg, arXiv:1805.12418, 2018).", "A bulk modulus that is fitted to volumes under pressure depends on how fast the fit lets it rise with pressure, and can be off by several per cent. At room temperature it also tends to lie below its value at 0 K.", "Measured: bulk modulus 133 GPa (powder, high-pressure XRD in methanol-ethanol-water)."], "structure": {"origin_choice": 2, "cell": {"a": 5.095, "c": 11.484}, "sites": [["Sm", "4a", 0, 0.25, 0.125], ["V", "4b", 0, 0.25, 0.625], ["O", "16f", 0.138, 0.0009, 0.2957]], "relaxed_in": "r²SCAN", "starting_structure": "a calculated one from the Materials Project"}, "ground_state": {"method": "r²SCAN", "program": "our DFT code", "energy_above_hull_meV_per_atom": 21, "magnetic_order_without_4f_moments": "none"}, "notes_on_the_results": {"notes": ["The remaining notes are on the crystal's structure and ground state.", "The crystal lies 21 meV per atom above another structure of this formula, a measured one (COD 1527826) in space group I4_1/amd."]}, "run_times": {"this_property": ["Our DFT code, r²SCAN relaxation in a fixed cell for the elastic constants, 4 runs (12 atoms, 128 k-points, 5 steps): 10 to 16 s each on 16 vCPUs (AMD EPYC), summing to 52 s.", "Our DFT code, r²SCAN relaxation in a fixed cell for the elastic constants (12 atoms, 128 k-points, 1 step): 13 s on 4 vCPUs (AMD EPYC).", "Together these used 15 vCPU-minutes."]}}